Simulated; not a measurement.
{"series": "Core levels after adsorption of the carboxylic acids, RCOOH, on bare Si(100), with buckled dimers (p(2×2))", "what_changes": "the group R", "about": "These values are gathered from the members' own records, and the series may have further members that aren't given here. A pair of members is compared in the methods that have both. The methods disagree on it if two put it in opposite orders, each by more than any stated margin, and it's otherwise too close to tell if one is within that margin. Signs are counted likewise. A percentage is null where the mean size is within the margin. Agreement between methods doesn't show that they're right.", "quantities": [{"quantity": "O 1s binding energy from the clean face's vacuum level, in eV", "methods_and_checks": ["Plane-wave PAW DFT in VASP 6.6.1, as the difference of total energies with and without a core hole, corrected on a surface for the hole's periodic images. Each functional takes the same structure, which r²SCAN+rVV10 in our DFT code relaxed, mostly from a learned potential's proposal. Each element's binding energies are tied to one measured line, so the functionals' agreement on their size shows little, and it's their changes between members that test them. The runs have a frozen core, and on our test molecules r²SCAN's 2p shifts of Al, Si, P and S were on average 6 to 7% larger than all-electron PySCF's, by up to 0.6 eV, and some metals' were off by as large a share or more. A small shift whose initial- and final-state parts nearly cancel can be off by a larger one. A member with unlike atoms of an element gives the sort that its note names. Unless the quantity names an element, that atom can be of another element from one member to the next, as the one that binds comes first. Outside metals each face has its own zero, its vacuum level, so a change of binding energy between faces includes that of their potentials, and spectra wouldn't show it as it stands. Members can differ in their site and coverage, and their own records have the known errors."], "members": [{"member": "HCOOH", "note": "1s of O in HCOOH, bonded to C, and to Si of the surface", "r²SCAN": 535.95, "HSE06": 535.89, "PBEsol": 536.04}, {"member": "AcOH", "note": "1s of O in AcOH, bonded to C, and to Si of the surface", "r²SCAN": 536.12, "HSE06": 536.04, "PBEsol": 536.22}, {"member": "EtCOOH", "note": "1s of O in EtCOOH, bonded to C, and to Si of the surface", "r²SCAN": 536.13, "HSE06": 536.04, "PBEsol": 536.22}, {"member": "CF3COOH", "note": "1s of O in CF3COOH, bonded to C, and to Si of the surface", "r²SCAN": 536.57, "HSE06": 536.52, "PBEsol": 536.62}], "agreement": {"margin": 0.1, "all methods": {"on_each_member's_sign": {"agree": 4, "disagree": 0}, "on_each_pair's_order": {"agree": 5, "disagree": 0, "too_close_to_tell": 1}}, "HSE06 against r²SCAN": {"on_each_member's_sign": {"agree": 4, "disagree": 0}, "on_each_pair's_order": {"agree": 5, "disagree": 0, "too_close_to_tell": 1}, "mean_difference": -0.07, "mean_absolute_difference_as_percent_of_the_mean_size": 0.0, "mean_absolute_difference_in_changes_between_members_as_percent_of_their_mean_size": 7.5}, "PBEsol against r²SCAN": {"on_each_member's_sign": {"agree": 4, "disagree": 0}, "on_each_pair's_order": {"agree": 5, "disagree": 0, "too_close_to_tell": 1}, "mean_difference": 0.0825, "mean_absolute_difference_as_percent_of_the_mean_size": 0.0, "mean_absolute_difference_in_changes_between_members_as_percent_of_their_mean_size": 8.0}}}, {"quantity": "shift of the named atom's line from the free molecule's, in eV", "methods_and_checks": ["Plane-wave PAW DFT in VASP 6.6.1, as the difference of total energies with and without a core hole, corrected on a surface for the hole's periodic images. Each functional takes the same structure, which r²SCAN+rVV10 in our DFT code relaxed, mostly from a learned potential's proposal. Each element's binding energies are tied to one measured line, so the functionals' agreement on their size shows little, and it's their changes between members that test them. The runs have a frozen core, and on our test molecules r²SCAN's 2p shifts of Al, Si, P and S were on average 6 to 7% larger than all-electron PySCF's, by up to 0.6 eV, and some metals' were off by as large a share or more. A small shift whose initial- and final-state parts nearly cancel can be off by a larger one. A member with unlike atoms of an element gives the sort that its note names. Unless the quantity names an element, that atom can be of another element from one member to the next, as the one that binds comes first. Outside metals each face has its own zero, its vacuum level, so a change of binding energy between faces includes that of their potentials, and spectra wouldn't show it as it stands. Members can differ in their site and coverage, and their own records have the known errors."], "members": [{"member": "HCOOH", "note": "1s of O in HCOOH, bonded to C, and to Si of the surface; counted from free HCOOH's O bonded to C", "HSE06": -2.98, "PBEsol": -2.92}, {"member": "AcOH", "note": "1s of O in AcOH, bonded to C, and to Si of the surface; counted from free AcOH's O bonded to C", "HSE06": -2.16, "PBEsol": -2.04}, {"member": "EtCOOH", "note": "1s of O in EtCOOH, bonded to C, and to Si of the surface; counted from free EtCOOH's O bonded to C", "HSE06": -2.02, "PBEsol": -1.91}, {"member": "CF3COOH", "note": "1s of O in CF3COOH, bonded to C, and to Si of the surface; counted from free CF3COOH's O bonded to C", "HSE06": -2.98, "PBEsol": -2.86}]}, {"quantity": "C 1s binding energy from the clean face's vacuum level, in eV", "methods_and_checks": ["Plane-wave PAW DFT in VASP 6.6.1, as the difference of total energies with and without a core hole, corrected on a surface for the hole's periodic images. Each functional takes the same structure, which r²SCAN+rVV10 in our DFT code relaxed, mostly from a learned potential's proposal. Each element's binding energies are tied to one measured line, so the functionals' agreement on their size shows little, and it's their changes between members that test them. The runs have a frozen core, and on our test molecules r²SCAN's 2p shifts of Al, Si, P and S were on average 6 to 7% larger than all-electron PySCF's, by up to 0.6 eV, and some metals' were off by as large a share or more. A small shift whose initial- and final-state parts nearly cancel can be off by a larger one. A member with unlike atoms of an element gives the sort that its note names. Unless the quantity names an element, that atom can be of another element from one member to the next, as the one that binds comes first. Outside metals each face has its own zero, its vacuum level, so a change of binding energy between faces includes that of their potentials, and spectra wouldn't show it as it stands. Members can differ in their site and coverage, and their own records have the known errors."], "members": [{"member": "HCOOH", "note": "1s of C in HCOOH, bonded to H and 2 O, and to Si of the surface", "r²SCAN": 291.45, "HSE06": 291.47, "PBEsol": 291.44}, {"member": "AcOH", "note": "1s of C in AcOH, bonded to 2 O and C, and to Si of the surface", "r²SCAN": 291.69, "HSE06": 291.72, "PBEsol": 291.73}, {"member": "EtCOOH", "note": "1s of C in EtCOOH, bonded to 2 O and C, and to Si of the surface", "r²SCAN": 291.61, "HSE06": 291.65, "PBEsol": 291.65}, {"member": "CF3COOH", "note": "1s of C in CF3COOH, bonded to 2 O and C, and to Si of the surface", "r²SCAN": 292.27, "HSE06": 292.36, "PBEsol": 292.25}], "agreement": {"margin": 0.1, "all methods": {"on_each_member's_sign": {"agree": 4, "disagree": 0}, "on_each_pair's_order": {"agree": 5, "disagree": 0, "too_close_to_tell": 1}}, "HSE06 against r²SCAN": {"on_each_member's_sign": {"agree": 4, "disagree": 0}, "on_each_pair's_order": {"agree": 5, "disagree": 0, "too_close_to_tell": 1}, "mean_difference": 0.045, "mean_absolute_difference_as_percent_of_the_mean_size": 0.0, "mean_absolute_difference_in_changes_between_members_as_percent_of_their_mean_size": 8.7}, "PBEsol against r²SCAN": {"on_each_member's_sign": {"agree": 4, "disagree": 0}, "on_each_pair's_order": {"agree": 5, "disagree": 0, "too_close_to_tell": 1}, "mean_difference": 0.0125, "mean_absolute_difference_as_percent_of_the_mean_size": 0.0, "mean_absolute_difference_in_changes_between_members_as_percent_of_their_mean_size": 9.1}}}, {"quantity": "shift from the substrate's own line, of a surface atom that the species has changed, in eV", "methods_and_checks": ["Plane-wave PAW DFT in VASP 6.6.1, as the difference of total energies with and without a core hole, corrected on a surface for the hole's periodic images. Each functional takes the same structure, which r²SCAN+rVV10 in our DFT code relaxed, mostly from a learned potential's proposal. Each element's binding energies are tied to one measured line, so the functionals' agreement on their size shows little, and it's their changes between members that test them. The runs have a frozen core, and on our test molecules r²SCAN's 2p shifts of Al, Si, P and S were on average 6 to 7% larger than all-electron PySCF's, by up to 0.6 eV, and some metals' were off by as large a share or more. A small shift whose initial- and final-state parts nearly cancel can be off by a larger one. A member with unlike atoms of an element gives the sort that its note names. Unless the quantity names an element, that atom can be of another element from one member to the next, as the one that binds comes first. Outside metals each face has its own zero, its vacuum level, so a change of binding energy between faces includes that of their potentials, and spectra wouldn't show it as it stands. Members can differ in their site and coverage, and their own records have the known errors."], "members": [{"member": "HCOOH", "note": "2p3/2 of surface Si bonded to 3 Si, and to O of the species", "r²SCAN": 0.6, "HSE06": 0.61, "PBEsol": 0.53}, {"member": "AcOH", "note": "2p3/2 of surface Si bonded to 3 Si, and to O of the species", "r²SCAN": 0.41, "HSE06": 0.4, "PBEsol": 0.37}, {"member": "EtCOOH", "note": "2p3/2 of surface Si bonded to 3 Si, and to O of the species", "r²SCAN": 0.43, "HSE06": 0.41, "PBEsol": 0.38}, {"member": "CF3COOH", "note": "2p3/2 of surface Si bonded to 3 Si, and to O of the species", "r²SCAN": 0.53, "HSE06": 0.54, "PBEsol": 0.47}], "agreement": {"margin": 0.1, "all methods": {"on_each_member's_sign": {"agree": 4, "disagree": 0}, "on_each_pair's_order": {"agree": 2, "disagree": 0, "too_close_to_tell": 4}}, "HSE06 against r²SCAN": {"on_each_member's_sign": {"agree": 4, "disagree": 0}, "on_each_pair's_order": {"agree": 3, "disagree": 0, "too_close_to_tell": 3}, "mean_difference": -0.0025, "mean_absolute_difference_as_percent_of_the_mean_size": 2.5, "mean_absolute_difference_in_changes_between_members_as_percent_of_their_mean_size": 16.4}, "PBEsol against r²SCAN": {"on_each_member's_sign": {"agree": 4, "disagree": 0}, "on_each_pair's_order": {"agree": 2, "disagree": 0, "too_close_to_tell": 4}, "mean_difference": -0.055, "mean_absolute_difference_as_percent_of_the_mean_size": 11.2, "mean_absolute_difference_in_changes_between_members_as_percent_of_their_mean_size": 14.9}}}]}